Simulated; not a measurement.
{"formula": "MnFeSi", "space_group": "P3m1", "property": "plasma frequency and Fermi velocity", "method": {"name": "r²SCAN", "program": "The DFT code and BoltzTraP2 26.3.1", "known_error": "In our tests on 28 metals, its plasma frequencies missed the measured ones by 13% in the median and were mostly too high, most of all in the magnets Fe and FeSn, at 1.7 and 2.6 times the measured."}, "notes": ["BoltzTraP2 interpolated the bands from 394 irreducible k-points. The sums over the Fermi surface are at 300 K, without spin–orbit coupling. The plasma frequency is Drude's, unscreened. All electrons are taken to have one mean free path λ, which isn't calculated. Correlations that make electrons heavier are left out.", "These are the figures of the magnetic order that is given, and can change much with that order.", "The remaining notes are on the crystal's structure and ground state.", "r²SCAN puts the magnetic metals Cr, Fe and Co too low in energy beside many of their compounds, so one that has been made can seem unstable, most of all where that element is among its competing phases.", "r²SCAN can give a metal moments that are too large, or that the real one lacks, and can choose the wrong order."], "caution": "The crystal's structure or ground state is in some doubt; see the notes after the results.", "structure": {"cell": {"a": 3.913, "c": 4.825}, "sites": [["Mn", "1a", 0, 0, 0], ["Mn", "1b", "1/3", "2/3", 0.166], ["Fe", "1a", 0, 0, 0.4995], ["Fe", "1c", "2/3", "1/3", 0.823], ["Si", "1b", "1/3", "2/3", 0.6713], ["Si", "1c", "2/3", "1/3", 0.3283]], "relaxed_in": "r²SCAN", "starting_structure": "a calculated one from the Alexandria database"}, "values": {"plasma_frequency_eV": 1.22, "rms_fermi_velocity_1e5_m_per_s": 1.33, "resistivity_times_mean_free_path_1e-16_ohm_m2": 47.3, "lowest_plasma_frequency_eV": 1.13, "highest_plasma_frequency_eV": 1.38, "resistivity_times_mean_free_path_along_best_axis_1e-16_ohm_m2": 36.4, "resistivity_times_mean_free_path_along_worst_axis_1e-16_ohm_m2": 55.7, "spin_polarisation_of_current_percent": 100}, "ground_state": {"method": "r²SCAN", "program": "dft", "energy_above_hull_meV_per_atom": 133, "magnetic_order": "ferrimagnetic", "kind_of_order_is_decided_in_this_method": false}, "notes_on_the_results": {"notes": ["The plasma frequency is 1.13 eV in the ab plane and 1.38 along c, with a root mean square of 1.22.", "The resistivity times λ is 55.7 × 10⁻¹⁶ Ω m² in the ab plane and 36.4 along c, with a harmonic mean of 47.3.", "The mean plasma frequency is 1.22 eV for the majority spin and 0.03 eV for the minority spin, which add in squares. In these sums the two spins have 0.35 and 0.00 states per eV and atom. With one relaxation time, the current's spin polarisation is 100%, in favour of the majority spin.", "The remaining notes are on the crystal's structure and ground state.", "The crystal lies 133 meV per atom above another structure of this formula, one built by analogy with a form of MnNiSi, in space group Pnma.", "The magnetic order is undecided, since the lowest states are too close to rank with confidence."]}, "run_times": {"this_property": ["r²SCAN single point with band energies, 3 runs (6 atoms, 1,920 k-points, spin-polarised): from 17 s (bands at 131 k-points) to 24 s (bands at 394 k-points) on 16 vCPUs (AMD EPYC), summing to 60 s.", "BoltzTraP2, band interpolation and Boltzmann transport, 2 runs (6 atoms, 7 bands): 5 s (131 irreducible k-points) and 5 s (394 irreducible k-points) on 4 vCPUs (Intel Xeon).", "Together these used 17 vCPU-minutes."]}}